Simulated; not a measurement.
{"formula": "ErScS3", "space_group": "Pnma", "property": "lattice thermal conductivity", "of": {"temperature_K": 300}, "method": {"name": "the phonons' Boltzmann equation with three-phonon, four-phonon and isotope scattering, and wave-like tunnelling between branches, on forces from r²SCAN", "program": "Our DFT code, phono3py 4.13 and FourPhonon 1.3, with our own scripts for the force constants", "known_error": "Our test against measurement left out runs that failed such a check."}, "notes": ["Er and Sc are ordered here on sites with like surroundings, over which a real sample may mix them at random. The conductivity is the ordered model's. Scattering by disorder is left out, so the disordered alloy's may be several times lower, above all where it mixes unlike masses.", "The 4f levels of Er, which scatter phonons and hold heat in a real crystal, are left out.", "An element's sites are numbered in the order in which the structure lists them.", "Wavevectors q are in the reciprocal axes of the conventional cell.", "Our tests of these vibrations against measurement had no crystal with a partly filled 4f shell in the core.", "The remaining notes are on the crystal's structure and ground state.", "Er is calculated as trivalent, with its 4f electrons held in the core, so their moment and levels are left out. Its PAW file is pslibrary's, regenerated with an added f projector that was set by agreement with VASP.", "The gap in r²SCAN is usually too narrow, but the 4f levels that are left out, above all Pr's and Tb's, can really lie inside a wide gap, and make the real one narrower still."], "caution": "Some of these results are doubtful; see the notes after them.", "values": {"conductivity_W_per_m_K": null}, "structure": {"cell": {"a": 6.953, "b": 9.512, "c": 6.338}, "sites": [["Er", "4c", 0.101, 0.25, 0.458], ["Sc", "4a", 0, 0, 0], ["S", "4c", 0.4492, 0.25, 0.6483], ["S", "8d", 0.184, 0.5733, 0.676]], "relaxed_in": "r²SCAN", "starting_structure": "a calculated one from the Materials Project"}, "ground_state": {"method": "r²SCAN", "program": "our DFT code", "energy_above_hull_meV_per_atom": 16, "magnetic_order_without_4f_moments": "none"}, "notes_on_the_results": {"notes": ["The conductivity isn't settled, since the mesh of phonons is too coarse for it.", "The solution itself came to 1.97 W/(m K), as a mean over directions. That and the figures below may be far off, and count as no values. The force constants were fitted to the forces in 70 randomly displaced supercells, with Born charges found by perturbation theory in our DFT code with r²SCAN.", "By direction, the solution came to 2.17 W/(m K) along a, 1.98 along b and 1.74 along c.", "The heat capacity is 1.80 MJ/(m³ K). In displacements as large as classical thermal motion's, the cubic forces are 16% of the harmonic ones. The strongest bonds set that figure, which says little of a loosely held atom. Over all the modes, most of which carry little heat, the phonons' widths are on average 2.8% of their frequencies. Four-phonon collisions make 15% of the scattering of those that carry the heat.", "Half of the heat is carried by phonons below 49 cm⁻¹, and nine tenths below 239, in a spectrum that reaches 406. Half is carried by free paths of over 9.4 nm, in modes that hold 1.1% of the heat capacity. Half is carried by phonons that are faster than 2.0 km/s, and half by those that live longer than 5.5 ps. These medians follow whichever modes still carry the heat, so more scattering can raise them.", "By frequency, in steps of 50 cm⁻¹ from zero, the shares of the heat are 55, 17, 10, 5, 5 and 4%, with 5% above 300. By branch, counted from the lowest at each wavevector, the first 6 carry 14, 18, 11, 18, 3 and 1%, and the other 54 together 34%.", "These are the 8 modes with the largest shares of the heat on this mesh of 315 wavevectors, each with its number of equivalent wavevectors, its frequency, speed and lifetime, and their joint share: branch 4 at q = (1/7, 0, 0), ×2, 41 cm⁻¹, 5.7 km/s, 31 ps, 7.4%; branch 4 at q = (1/7, 0, 1/9), ×4, 50 cm⁻¹, 5.0 km/s, 14 ps, 4.1%; branch 2 at q = (1/7, 0, 1/9), ×4, 27 cm⁻¹, 2.8 km/s, 45 ps, 4.1%; branch 2 at q = (0, 1/5, 0), ×2, 21 cm⁻¹, 3.0 km/s, 42 ps, 2.8%; branch 1 at q = (1/7, 0, 0), ×2, 21 cm⁻¹, 2.9 km/s, 43 ps, 2.5%; branch 1 at q = (0, 1/5, 0), ×2, 15 cm⁻¹, 2.1 km/s, 65 ps, 2.2%; branch 3 at q = (0, 0, 1/9), ×2, 29 cm⁻¹, 4.7 km/s, 17 ps, 2.2%; branch 2 at q = (0, 0, 1/9), ×2, 19 cm⁻¹, 3.1 km/s, 36 ps, 2.0%. The modes nearest Γ also stand for the longer waves that the mesh misses, so their shares, and those of the lowest frequencies, depend on the mesh.", "It would be 20% higher without four-phonon scattering, 1% higher with one isotope of each element, and the same by relaxation times. Tunnelling between modes gives 15% of it, or 0.30 W/(m K), which is left out of the shares of the heat above. Our own correction for the longest sound waves, which phono3py's mesh samples poorly, gives 13% of the conductivity. In grains of 100 nm, whose walls scatter every phonon, it is 1.53 W/(m K), or 78% as much. That includes 0.30 W/(m K) of tunnelling, which was calculated again with the walls' scattering added to the modes' widths. Of the heat in those grains, tunnelling aside, half is carried below 61 cm⁻¹ and nine tenths below 264, and the lowest three branches carry 36%. With tunnelling, the conductivity within such a grain is 1.53 W/(m K) along a, 1.66 along b and 1.39 along c. Tunnelling isn't calculated again for the mean values without four-phonon scattering and with one isotope of each element, but is held at 0.30 W/(m K).", "By the fitted force constants, the lowest optical mode at Γ is 26 cm⁻¹, with 61% of its kinetic energy on Er and 31% on S (29% on S2); and the lowest mode of the waves that double the cell, at q = (1/2, 0, 1/2), is 29 cm⁻¹, moving the atoms mostly along b, with 71% of its kinetic energy on Er and 23% on S (21% on S2). Under 40 cm⁻¹ the fit can be off by tens of cm⁻¹, and can hide a weak instability. A mode can be low because its atoms are heavy, so these shares needn't show which atom is held most loosely.", "A separate calculation of its harmonic spectrum, by frozen waves, found no imaginary mode at its own wavevectors.", "The remaining notes are on the crystal's structure and ground state.", "The crystal's relaxation began in space group Pna2_1 with 20 atoms in the primitive cell, and ended within 0.03 Å of the higher symmetry of space group Pnma."]}, "run_times": {"this_property": ["Drawing of randomly displaced supercells: 2 s on 4 vCPUs (AMD EPYC).", "Our DFT code, r²SCAN single point, 74 runs: from 14 s (80 atoms, 4 k-points) to 2.0 min (100 atoms, 12 k-points) on 16 vCPUs (Intel Xeon), summing to 51 min.", "Our DFT code, r²SCAN DFPT permittivity and Born charges with their ground state (20 atoms, 36 k-points, 384-point k-mesh for the field's response in a reduced basis): 5.0 min on 16 vCPUs (Intel Xeon).", "phono3py and FourPhonon, phonon Boltzmann transport with three-phonon scattering and randomly sampled four-phonon processes, after a fit of force constants to given forces (20 atoms, 315 three-phonon q-points): 4.8 min on 16 vCPUs (AMD EPYC).", "Together these used 16 vCPU-hours."]}}